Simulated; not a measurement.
{"formula": "Ti2MnFe", "space_group": "Fm-3m", "property": "surface energy and work function", "of": {"face": "(1 1 1)", "termination": "half a plane of Mn, with Ti at 0.88 Å beneath it as cut"}, "method": {"name": "r²SCAN on a slab", "program": "dft"}, "notes": ["The cut leaves half of one plane on each side, and a face that ends in a whole plane can have very different values.", "The cut breaks 25.0 Ti–Mn (2.63 Å), 18.7 Mn–Fe (3.04 Å), 18.7 Ti–Ti (3.04 Å) and 12.5 Ti–Fe (2.63 Å) bonds per nm², for the two new faces together.", "The slab is bare and stoichiometric. A learned potential (PET-OMat) chose its cut and starting positions, from which r²SCAN relaxed it.", "The remaining notes are on the crystal's structure and ground state.", "r²SCAN puts the magnetic metals Cr, Fe and Co too low in energy beside many of their compounds, so one that has been made can seem unstable, most of all where that element is among its competing phases.", "r²SCAN can give a metal moments that are too large, or that the real one lacks, and can choose the wrong order."], "caution": "Some of these results are doubtful; see the notes after them.", "structure": {"cell": {"a": 6.085}, "sites": [["Ti", "8c", 0.25, 0.25, 0.25], ["Mn", "4a", 0, 0, 0], ["Fe", "4b", 0.5, 0.5, 0.5]], "relaxed_in": "r²SCAN", "starting_structure": "a calculated one from the Open Quantum Materials Database", "slab": {"atoms": 24, "thickness_A": 10.5, "surface_cell": {"a": 4.3, "b": 7.45, "gamma": 90.0}}}, "values": {"surface_energy_J_per_m2": null, "work_function_eV": null}, "ground_state": {"method": "r²SCAN", "program": "dft", "energy_above_hull_meV_per_atom": 24, "magnetic_order": "ferrimagnetic"}, "notes_on_the_results": {"notes": ["The slab, or the cell that it's set against, may not have kept the crystal's state of spins and orbitals. So its figures are unreliable, and none is given as a value."], "on_the_method": {"known_error": "None applies, since it gives no value."}}, "run_times": {"this_property": ["The learned potential PET-OMat, first guess at the structure, which DFT may not use (4 atoms): 11 s on 4 vCPUs (AMD EPYC).", "The learned potential PET-OMat, screening and relaxations of candidate slabs, 3 runs (at most 96 atoms): from 20 s (1 face) to 79 s (8 faces) on 16 vCPUs (AMD EPYC), summing to 2.0 min.", "r²SCAN relaxation in a fixed cell, 4 runs (spin-polarised, cell with vacuum): from 26 s (12 atoms, 81 k-points, 6 steps) to 41 s (24 atoms, 45 k-points, 6 steps) on 16 vCPUs, summing to 2.3 min.", "r²SCAN single point, 5 runs (spin-polarised): from 26 s (12 atoms, 169 k-points, cell with vacuum) to 87 s (24 atoms, 104 k-points, cell with vacuum) on 16 vCPUs, summing to 4.4 min.", "r²SCAN single point, 3 runs (4 atoms, spin-polarised): from 1.8 min (3,718 k-points) to 2.3 min (3,211 k-points) on 4 vCPUs (Intel Xeon), summing to 6.1 min.", "Together these used 2.7 vCPU-hours.", "These runs were for 4 cuts of its faces together."]}}